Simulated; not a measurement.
{"material": "amorphous As₅Te₈₁Se₁₄", "family": "infrared chalcogenide glasses", "design": {"base": "Te", "second": "Se", "second_percent": 14, "third": "As", "third_percent": 5, "fourth": null, "fourth_percent": 0}, "nominal_atomic_percent": {"As": 5.0, "Se": 14.0, "Te": 81.0}, "method": "A learned potential (a NEP) made 4 melts of about 100 atoms at 1400 K. The DFT code then cooled them on r²SCAN+rVV10's own forces, from 1200 to 300 K at 14 K/ps under 0.3 GPa, at Γ, with large-core PAW datasets, a cutoff of 300 eV, a smearing of 0.15 eV, steps of 10 fs and a loose convergence of the electrons. It then relaxed the atoms and the volume at 0 K, with its usual datasets. The load was chosen to bring six trial glasses near their measured densities when a learned potential cooled them. So fast a quench leaves more disorder than a real glass has, and the composition may really crystallise or unmix. The DFT code calculated the cells in r²SCAN+rVV10 at Γ, without spin. A cell counts as relaxed if no force is over 0.15 eV/Å. A learned potential proposes how the ions follow a strain or a field, and directions in which it slides are pinned. That can leave one cell's modulus a fifth too high. The moduli are Voigt's averages, an upper bound. Neighbours are counted within 0.4 Å of the sum of their covalent radii but not across four-membered rings, and their means are over the atoms. The mean bond length averages each kind of bond's median. The formation energy is from the elements' crystals, in the same build and at the same cutoff but on their own k-meshes, with no correction. The electrons' responses are plain r²SCAN's. ε∞ and the Born charges are by perturbation theory, on a shifted 2×2×2 mesh. The spectrum is the DFT code's, of independent electrons on a 2×2×2 mesh, with the empty bands raised by HSE06's shift. Tauc's line is fitted where α is 100,000 to 400,000 per cm. The index is at 1550 nm, from that spectrum alone. The index leaves out the defects' absorption, below the Tauc gap or under 0.25 eV in r²SCAN. From that cut up to the foot of the range of Tauc's fit, or to 0.2 eV above the cut if that is higher, ε₂ is capped by a curve of Tauc's form, (1 − cut/E)², which is scaled to meet the spectrum there, so that ε₂ falls to zero with no step. That shape is a choice. The index's standard error holds the cut and the cap still. A nearly gapless cell's index can be a fifth from the others'. In plain r²SCAN the mean gap of the cells is 0.58 eV at Γ, but 0.33 eV on the spectrum's mesh, so a gap at Γ can overstate a cell's band gap.", "check_against_measurements": "None of these values has been checked against measurements.", "density_g_per_cm3": {"mean": 5.462, "standard_error": 0.029, "cells": 4}, "youngs_modulus_gpa": null, "refractive_index": {"mean": 4.365, "standard_error": 0.157, "cells": 4}, "static_dielectric_constant": {"mean": 27.173, "standard_error": 3.216, "cells": 3}, "tauc_gap_ev": {"mean": 0.714, "standard_error": 0.039, "cells": 4}, "mean_coordination": {"mean": 2.201, "standard_error": 0.033, "cells": 4}, "mean_bond_length_angstrom": {"mean": 2.731, "standard_error": 0.01, "cells": 4}, "formation_energy_ev_per_atom": {"mean": 0.105, "standard_error": 0.003, "cells": 4}, "reuss_lower_bound_on_youngs_modulus_gpa": null, "neighbours": {"As": {"As": {"number": 0.2, "median_distance_angstrom": 2.532}, "Se": {"number": 0.9, "median_distance_angstrom": 2.435}, "Te": {"number": 1.9, "median_distance_angstrom": 2.657}}, "Se": {"As": {"number": 0.321, "median_distance_angstrom": 2.435}, "Te": {"number": 1.714, "median_distance_angstrom": 2.587}}, "Te": {"As": {"number": 0.118, "median_distance_angstrom": 2.657}, "Se": {"number": 0.297, "median_distance_angstrom": 2.587}, "Te": {"number": 1.765, "median_distance_angstrom": 2.809}}}, "spectrum": {"note": "Near and below the gap it includes the defect states that so fast a quench leaves. There one cell's transition can dominate, and so coarse a mesh can exaggerate it.", "photon_energy_ev": [0.2, 0.7, 1.2, 1.7, 2.2, 2.7, 3.2, 3.7], "epsilon_2": [0.0, 1.875, 7.182, 14.936, 17.289, 17.405, 15.121, 11.852]}, "each_cells_hse06_gap_between_levels_at_gamma_ev": [0.94, 0.95, 1.095, 0.391], "hse06_shift_of_the_spectrum_ev": 0.332, "each_cells_refractive_index": [4.405, 4.698, 3.923, 4.4], "notes_on_the_results": {"why_null": "Values of youngs_modulus_gpa and reuss_lower_bound_on_youngs_modulus_gpa that aren't known to be sound are left out.", "remarks": ["Cell 4 gave no response to a field. Its gap in r²SCAN is under 0.25 eV, at Γ or on a 2×2×2 mesh, which is too narrow for a response to a field.", "HSE06's highest filled and lowest empty levels at Γ may be a defect's.", "HSE06's shift is how much further apart it puts the six levels on each side of the gap, on average, than r²SCAN does.", "Tauc's line is fitted to the cells' mean r²SCAN spectrum of independent electrons, raised by HSE06's shift, where α is 100,000 to 400,000 cm⁻¹.", "The cells that have a spectrum have a mean density of 5.462 g/cm³.", "These cells' mean spectrum absorbs at the index's wavelength (α is about 20,000 cm⁻¹, before any cap), so that figure is the real part.", "The index depends on the place and the shape of its cut. With a linear ramp from 0.2 eV below the cut to 0.2 eV above it, in place of the cap, it would be 4.384."]}, "run_times": ["melt and quench on a learned NEP in LAMMPS, and an anneal on PET-MAD-S 1.6, of which only 4 hot melts are used here, 6 runs (97 to 102 atoms): 987 to 1,106 s each on 4 vCPUs (AMD EPYC).", "r²SCAN+rVV10 dynamics in the DFT code, for one of a quench's four stages, 16 runs (97 to 102 atoms): 183 to 274 s each on one H100.", "r²SCAN+rVV10 relaxation, 4 runs (97 to 102 atoms): 409 to 620 s each on 8 vCPUs (Intel Xeon).", "r²SCAN optical spectrum and HSE06 levels in the DFT code, 4 runs (97 to 102 atoms): 216 to 334 s each on 16 vCPUs (AMD EPYC, Intel Xeon).", "r²SCAN+rVV10 elastic constants in the DFT code, with the ions' moves proposed by the learned potential PET-MAD-S 1.6, 4 runs (97 to 102 atoms): 317 to 637 s each on 16 vCPUs (AMD EPYC).", "r²SCAN response to a field in the DFT code, 3 runs (97 to 102 atoms): 32 to 41 s each on one H100.", "r²SCAN+rVV10 force constants in the DFT code, along moves proposed by the learned potential PET-MAD-S 1.6, 3 runs (97 to 102 atoms): 203 to 276 s each on 16 vCPUs (AMD EPYC)."]}